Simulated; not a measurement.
{"formula": "Ba2MgBiSb", "space_group": "Cmc2_1", "property": "large polarons", "method": {"name": "r²SCAN+rVV10, by Fröhlich's model and Feynman's solution of it, from the band masses, the Born charges and the vibrations at Γ, with the response to a field in r²SCAN", "program": "dft", "known_error": "In our tests on six simple semiconductors and halides, the electrons' coupling lay within 20% of the value that follows from measurements in five (listed by Devreese, arXiv:cond-mat/0004497) and was half of it in CuCl (whose measured phonon we took from memory), and holes, edges of d or f bands and compounds of Pb, Bi or Po weren't tested."}, "notes": ["Spin–orbit coupling is left out. Where an edge is made of the levels of Bi or Sb, other than s levels, it can change that carrier's mass severalfold, and the other values change with the mass.", "Masses are in electron masses, at the polar phonons' energy from each band edge, and α is the Fröhlich coupling. The model leaves out short-range forces, which can trap a carrier whatever its α.", "Here k is in the reciprocal vectors of the cell that is given.", "The remaining notes are on the crystal's structure and ground state.", "The ground state's two gaps alone don't show whether spin–orbit coupling has inverted the bands.", "Without spin–orbit coupling, the gap in r²SCAN+rVV10 of a compound of Pb, Bi or Po can be far wider than the real one, as it is in PbTe and Bi₂Te₃.", "With spin–orbit coupling a gap in r²SCAN+rVV10 is usually too narrow, unless the bands are inverted, so it needn't be nearer the real one than the gap without."], "caution": "Some of these results are doubtful; see the notes after them.", "values": {"electron_frohlich_coupling": 0.783, "electron_polaron_binding_meV": 13, "electron_polaron_mass_m_e": 0.41, "hole_frohlich_coupling": 0.813, "hole_polaron_binding_meV": 14, "hole_polaron_mass_m_e": 0.47, "mean_longitudinal_polar_phonon_meV": 17}, "structure": {"cell": {"a": 4.957, "b": 18.597, "c": 8.423}, "sites": [["Ba", "4a", 0, 0.033, 0], ["Ba", "4a", 0, 0.2022, 0.3171], ["Mg", "4a", 0, 0.4085, 0.145], ["Bi", "4a", 0, 0.1693, 0.7258], ["Sb", "4a", 0, 0.44, 0.7946]], "relaxed_in": "r²SCAN+rVV10", "starting_structure": "a calculated one from the Open Quantum Materials Database"}, "ground_state": {"method": "r²SCAN+rVV10", "program": "dft", "energy_above_hull_meV_per_atom": 5, "magnetic_order": "none"}, "notes_on_the_results": {"notes": ["ε∞ is 9.37 and ε₀ is 15.6, and 1/ε∞ − 1/ε₀, as a mean over directions, is 0.0425. The longitudinal polar modes that screen most lie between 12 and 28 meV.", "Electrons, at the zone-boundary point k = (0, 1, 0): the conductivity mass is 0.35, and α uses ⟨√m⟩² = 0.41. Summed over the polar modes, α is 0.78, and with a mean phonon of 17 meV the length √(ħ/2mω) is 23.5 Å. The polaron is bound by 13.5 meV, and its mass is 0.41. With the band's anisotropy, the coupling is taken to add to the polaron's mass as α = 0.91 would in a round band. By direction and band, the masses run from about 0.17 to 0.81 or more, so one mass stands for them only roughly. Another valley at Γ, 0.14 eV further from the gap, is left out.", "Holes, at Γ: the conductivity mass is 0.40, and α uses ⟨√m⟩² = 0.44. Summed over the polar modes, α is 0.81, and with a mean phonon of 17 meV the length √(ħ/2mω) is 22.5 Å. The polaron is bound by 14.0 meV, and its mass is 0.47. With the band's anisotropy, the coupling is taken to add to the polaron's mass as α = 0.99 would in a round band. By direction and band, the masses run from about 0.16 to 0.92 or more, so one mass stands for them only roughly.", "With so narrow a calculated gap, ε∞ and a light band's mass can be far off, and the polarons' values with them.", "Spin–orbit coupling may invert the bands, and these values, which leave it out, could then be far off."]}, "run_times": {"this_property": ["r²SCAN+rVV10 finite-difference Γ-point phonons with their ground state (10 atoms, 60 k-points): 86 s on 16 vCPUs (AMD EPYC).", "r²SCAN DFPT permittivity and Born charges with their ground state (10 atoms, 60 k-points, 225-point k-mesh for the density and further k-points of its own for the field's response): 76 s on 16 vCPUs (AMD EPYC).", "r²SCAN+rVV10 single point with band energies, 2 runs (10 atoms, 60 k-points, bands at 56 k-points): 14 to 25 s each on 16 vCPUs.", "r²SCAN+rVV10 single point with band energies, 2 runs (10 atoms, 60 k-points, bands at 4 k-points): 28 s each on 4 vCPUs (Intel Xeon).", "Together these used 57 vCPU-minutes."]}}